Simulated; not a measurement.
{"formula": "TiAl2", "space_group": "Cmmm", "property": "Bader charges", "method": {"name": "r²SCAN, with Bader's analysis of the density", "program": "our DFT code", "known_error": "In our tests on over 100 crystals, our DFT code's and VASP's mean charges of an element differed by 0.01 e in the median, and by about 0.3 e at most, in perchlorates, where our DFT code's match a calculation with all the electrons."}, "notes": ["Sites are numbered by element in the order of the structure's list, and are given only where an element's atoms differ by 0.05 e or more.", "A Bader charge is not an oxidation state: in a salt it's usually smaller, and in an alloy it also counts how the atoms share the space.", "Our own script averages the atoms' charges, and gives any maximum of the density on a bond between two like atoms of a non-metal or metalloid to those atoms.", "Electrons between the atoms, as in an electride, count as an atom's unless the density has a maximum there."], "values": {"mean_charges_e": {"Ti": 0.86, "Al": -0.43}, "charges_of_unlike_sites_e": {"Al1": -0.38, "Al2": -0.47, "Al3": -0.43}, "mean_basin_volumes_Å3": {"Ti": 12.5, "Al": 17.3}}, "structure": {"cell": {"a": 3.915, "b": 12.065, "c": 3.992}, "sites": [["Ti", "4i", 0, 0.3436, 0], ["Al", "2a", 0, 0, 0], ["Al", "2c", 0.5, 0, 0.5], ["Al", "4j", 0, 0.1725, 0.5]], "relaxed_in": "r²SCAN", "starting_structure": "a measured one from the Crystallography Open Database"}, "ground_state": {"method": "r²SCAN", "program": "our DFT code", "energy_above_hull_meV_per_atom": 0, "magnetic_order": "none"}, "run_times": {"this_property": ["Our DFT code, r²SCAN single point with Bader charges (6 atoms, 972 k-points): 17 s on 4 vCPUs (Intel Xeon)."]}}